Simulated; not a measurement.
{"formula": "Y6CS5", "space_group": "C2/m", "property": "orbital make-up of the electronic states", "method": {"name": "r²SCAN, with Löwdin's projections of the states", "program": "our DFT code", "known_error": "In our tests on 61 crystals, our DFT code and VASP agreed within 0.05 eV on a centre and 1 point on a share nine times in ten, but another choice of orbitals often changes a share by 10 to 60% of itself, and typically moves a centre by 0.1 eV, or by 0.3 for an early metal's d and 0.7 for a metal's p."}, "notes": ["Our DFT code projects the states on free atoms' orbitals, made orthogonal by Löwdin's method, and our own script averages over energy, so counts and shares are approximate.", "A shell's centre is the mean energy of the middle 80% of its filled states, over all its element's atoms, and its marks are the means around their 10% and 90% points. Its count includes its share of the bonds, so a formally empty shell has one too.", "Energies are from the Fermi level, and states are counted down to −17 eV. A shell may have gaps between its marks, so its centre is a mean and needn't be a level. Weight in a distant band can pull a mark far out, and the centre too.", "Densities of states are of both spins, and are converged to about 5%, except beside narrow peaks and in dips. Those at the Fermi level are averaged over about 0.1 eV, so beside a steep edge they take in its tail.", "The rest of the states lies in shells that aren't named, such as most elements' outer s, or in no orbital, as between the atoms. Most metals' empty p shells aren't projected on, so their neighbours' counts and shares take in part of that weight.", "The d shell of Y is wide enough to take in part of the neighbours' states, so its weight in the filled states and at the Fermi level can be too high."], "structure": {"cell": {"a": 6.702, "b": 11.601, "c": 6.713, "beta": 109.45}, "sites": [["Y", "4i", 0.2293, 0, 0.7688], ["Y", "8j", 0.23, 0.1536, 0.2297], ["C", "2a", 0, 0, 0], ["S", "2d", 0, 0.5, 0.5], ["S", "4g", 0, 0.3337, 0], ["S", "4h", 0, 0.1718, 0.5]], "relaxed_in": "r²SCAN", "starting_structure": "a calculated one from the Alexandria database"}, "values": {"filled_shells": {"Y 4d": {"electrons_per_atom": 2.1, "centre_eV": null, "lower_mark_eV": null, "upper_mark_eV": -0.4}, "C 2p": {"electrons_per_atom": 3.4, "centre_eV": -2.67, "lower_mark_eV": -3.0, "upper_mark_eV": -2.5}, "S 3p": {"electrons_per_atom": 4.7, "centre_eV": -5.32, "lower_mark_eV": -6.4, "upper_mark_eV": -4.3}}, "states_at_the_fermi_level_per_eV_per_atom": 0.34, "mean_states_per_eV_per_atom_in_ranges_from_the_fermi_level": {"−1.5 to 0 eV": 0.21, "−0.3 to 0 eV": 0.33, "0 to 0.3 eV": 0.36, "0 to 1.5 eV": 0.46}, "shares_at_the_fermi_level_percent": {"Y 4d": 84, "S 3p": 8, "C 2p": 2, "the rest": 6}, "states_at_the_fermi_level_per_eV_per_atom_of_its_element": {"Y 4d": 0.58, "C 2p": 0.074, "S 3p": 0.063}}, "ground_state": {"method": "r²SCAN", "program": "our DFT code", "energy_above_hull_meV_per_atom": 0, "magnetic_order": "none"}, "notes_on_the_results": {"notes": ["Part of Y 4d lies far down, among the s bands, which pull its lower mark down to −11.2 eV, and can pull its centre too, which comes out at −4.05 eV, so neither is given as a value.", "Within 1.5 eV of the Fermi level the density of states, per eV and atom and averaged over about 0.1 eV, is highest (0.68) at the upper end of that range. Within 1.5 eV of the Fermi level it is lowest (0.081) at the lower end of that range."]}, "run_times": {"this_property": ["Our DFT code, r²SCAN single point with density of states (12 atoms, 294 k-points, 1,584-point k-mesh for the density of states): 38 s on 16 vCPUs (AMD EPYC)."]}}